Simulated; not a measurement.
{"formula": "TlCe2CuS4", "space_group": "Cmcm", "property": "refractive index and optical absorption", "method": {"name": "r²SCAN by independent particles, moved to HSE06's gap, without excitons, local fields, phonons or spin–orbit coupling", "program": "dft", "known_error": "We have no test on magnets, and in our tests on 54 other crystals with direct gaps over 1.2 eV, it missed the refractive index measured below the gap by 3% on average."}, "notes": ["Spin–orbit coupling, which is left out, splits a partly filled f shell, and may change the gap and this spectrum markedly.", "The onsets share the error of HSE06's gap. We have no test on such magnets, and in our tests on 44 magnetic insulators of 3d metals HSE06 missed the measured gap by 0.7 eV on average.", "The remaining notes are on the crystal's structure and ground state.", "r²SCAN leaves the 4f electron of trivalent Ce at the Fermi level, which can make an insulator a metal. A partly filled 4f shell has several states in r²SCAN, and a calculation can end in one that is up to 0.1 eV per atom above the lowest.", "Beside the open 4f shell of trivalent Ce, Eu or Yb, the gap in r²SCAN usually opens at the 4f levels, and was 4 to 8 times too narrow in our tests on five oxides.", "r²SCAN can choose the wrong magnetic order, or give one to a crystal that really has none."], "caution": "Some of these results are doubtful; see the notes after them.", "structure": {"cell": {"a": 4.108, "b": 14.073, "c": 14.039}, "sites": [["Tl", "4c", 0, 0.1039, 0.25], ["Ce", "8f", 0, 0.3657, 0.0607], ["Cu", "4c", 0, 0.8342, 0.25], ["S", "4a", 0, 0, 0], ["S", "4c", 0, 0.4245, 0.25], ["S", "8f", 0, 0.2612, 0.615]], "relaxed_in": "r²SCAN", "starting_structure": "a calculated one from the Alexandria database"}, "values": {"refractive_index_at_long_wavelengths": 2.4, "electronic_permittivity": 5.75, "refractive_index_at_589_nm": 2.55, "refractive_index_at_589_nm_by_polarisation": {"along a": 2.53, "along b": 2.53, "along c": 2.59}, "birefringence_at_long_wavelengths": 0.062, "birefringence_at_589_nm": 0.065, "abbe_number": null, "onset_of_direct_absorption_at_1_per_μm_eV": 2.66, "onset_above_band_gap_eV": 0.8, "onset_of_direct_absorption_at_10_per_μm_eV": 4.09, "direct_absorption_at_589_nm_per_μm": 0, "efficiency_of_an_ideal_solar_cell_0.5_μm_thick_by_direct_absorption_percent": 10.3}, "ground_state": {"method": "r²SCAN", "program": "dft", "energy_above_hull_meV_per_atom": 1, "magnetic_order": "antiferromagnetic", "kind_of_order_is_decided_in_this_method": false}, "notes_on_the_results": {"notes": ["Every transition is moved up by 1.67 eV, which makes the least direct gap 2.11 eV, as in HSE06. The band gap in HSE06 is 1.86 eV, and without phonons nothing is absorbed between the two.", "The transition across r²SCAN's least direct gap is forbidden or nearly so: its Kane energy 2|p|²/m is under 0.01 eV. The first transition at that point whose mean Kane energy is 1 eV or more lies 2.49 eV higher.", "Direct absorption that is under 1 per μm, but can still matter in a thick piece, begins at the least direct gap of 2.11 eV.", "Some polarisation reaches 1 per μm at 2.13 eV, and at 2.70 eV all of them do, a spread of 0.56 eV. By axis, it is first reached at 2.65 eV along a, 2.13 eV along b and 2.16 eV along c. In between, the strongest absorption falls back to 0.49 per μm, at 2.62 eV.", "Up to 9 eV, the mean ε₂, smoothed by 0.1 eV, has a peak of 9.4 at 7.1 eV.", "The mean index rises by 0.0801 from 656 to 486 nm, for an Abbe number of 19.4, which doesn't count, since the crystal absorbs at or near those wavelengths.", "Sunlight (AM1.5G) offers 17.9 mA/cm² above the band gap of 1.86 eV, of which a film 500 nm thick on a mirror, with no reflection at its front, absorbs 7.3 by direct transitions. With only the radiative loss of a perfect absorber with that gap, a film's efficiency would be 10.3%. That is as uncertain as the absorption near the edge.", "The shift exceeds the gap that it corrects, so the strength of the absorption near the edge is uncertain. Where that absorption is strong, the index is uncertain too, even at long wavelengths. In a magnet one shift for all transitions is crude, and those within an ion's own shell, which colour many such crystals, are missing. With Tl, spin–orbit coupling could lower the edge by anything from almost nothing to about 1.2 eV, and no value from this spectrum is corrected for that. If p, d or f levels of Tl form a band edge, spin–orbit coupling mixes them, which can brighten a weak or forbidden transition, though not one that parity forbids, and can shrink the spread between polarisations. r²SCAN misplaces the f levels of Ce, so the transitions from or to them are unreliable.", "The order of its spins splits polarisations that the given structure makes alike, so the spread of the onsets is unsure, and the birefringence may owe something to that order.", "The remaining notes are on the crystal's structure and ground state.", "The magnetic order is undecided, since the lowest states are too close to rank with confidence.", "The gap depends on the order: in r²SCAN and on the same k-points, another state, with a net moment of 2.0 μB per formula unit, has a gap that is 0.13 eV narrower.", "The ground state's band edges weren't searched for again with spin–orbit coupling, so its gap with that may be too wide."]}, "run_times": {"this_property": ["HSE06 single point with band energies (32 atoms, 12 k-points, bands at 7 k-points, spin-polarised): 34 min on 32 vCPUs (Intel Xeon).", "r²SCAN single point with independent-particle optics, 2 runs (32 atoms, 48 k-points, spin-polarised): 17 min (1 k-point for the optics, 136 empty bands) and 1.8 h (243 empty bands, k·p interpolation between the k-points) on 16 vCPUs (Intel Xeon).", "Together these used 51 vCPU-hours."]}}